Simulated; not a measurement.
{"formula": "BaSrFe4O8", "space_group": "Cmc2_1", "property": "orbital make-up of the electronic states", "method": {"name": "r²SCAN+U (U = 2.5 eV on Fe), with Löwdin's projections of the states", "program": "our DFT code", "known_error": "In our tests on eleven compounds of Cr to Ni, VASP's U, which acts on other orbitals than our DFT code's, gave the d states 1 to 9 points more of the valence edge, in one made the lowest empty state another band's, and moved the d states' centre up by up to 0.4 eV and the anion's p down by up to 0.6 in the five where those were compared, while another choice of orbitals often changes a share by 10 to 60% of itself."}, "notes": ["Our DFT code projects the states on free atoms' orbitals, made orthogonal by Löwdin's method, and our own script averages over energy, so counts and shares are approximate.", "A shell's centre is the mean energy of the middle 80% of its filled states, over all its element's atoms, and its marks are the means around their 10% and 90% points. Its count includes its share of the bonds, so a formally empty shell has one too.", "What a shell has below the lowest energy that is counted, as in the 2s bands of N, O and F, is left out, so its count can be short.", "Energies are from the valence-band top, and states are counted down to −12 eV, or −17 for Ba 5p. A shell may have gaps between its marks, so its centre is a mean and needn't be a level. Weight in a distant band can pull a mark far out, and the centre too.", "The U lowers the filled states of the shell that it acts on and raises the empty ones, so these figures depend on its size.", "The shares of the highest filled and the lowest empty state are means over any states that are degenerate with them. Those within 0.3 eV can differ, since a flatter band nearby can outweigh that state.", "The rest of the states lies in shells that aren't named, such as most elements' outer s, or in no orbital, as between the atoms. Most metals' empty p shells aren't projected on, so their neighbours' counts and shares take in part of that weight.", "The empty d shells of Ba and Sr are projected on for the shares, and not for the counts.", "The d shells of Ba and Sr are wide enough to take in part of the neighbours' states, so their weight in the filled states can be too high.", "These states are calculated without spin–orbit coupling, which would split Ba 5p.", "The remaining notes are on the crystal's structure and ground state.", "In our tests on oxides, the gap in r²SCAN with a U missed measured ones by 0.5 eV on average, and was about as often too wide as too narrow.", "r²SCAN+U can choose the wrong magnetic order, or give one to a crystal that really has none."], "structure": {"cell": {"a": 8.167, "b": 18.859, "c": 5.389}, "sites": [["Ba", "4a", 0, 0.1151, 0], ["Sr", "4a", 0, 0.3684, 0.4679], ["Fe", "8b", 0.2159, 0.2094, 0.4721], ["Fe", "8b", 0.2302, 0.0434, 0.4903], ["O", "4a", 0, 0.046, 0.4862], ["O", "4a", 0, 0.2136, 0.3772], ["O", "8b", 0.1988, 0.3738, 0.8323], ["O", "8b", 0.209, 0.4602, 0.3243], ["O", "8b", 0.222, 0.2054, 0.8195]], "relaxed_in": "r²SCAN+U (U = 2.5 eV on Fe)", "starting_structure": "a calculated one from the Alexandria database"}, "values": {"filled_shells": {"Ba 5p": {"electrons_per_atom": 5.9, "centre_eV": -10.45, "lower_mark_eV": -10.5, "upper_mark_eV": -9.6}, "Fe 3d": {"electrons_per_atom": 5.8, "centre_eV": -4.59, "lower_mark_eV": -5.9, "upper_mark_eV": -0.8}, "O 2p": {"electrons_per_atom": 5.2, "centre_eV": -2.1, "lower_mark_eV": -5.0, "upper_mark_eV": -0.4}}, "shares_within_0.3_eV_of_the_valence_band_top_percent": {"O 2p": 77, "Fe 3d": 19, "Ba 5d": 1, "Sr 4d": 1, "the rest": 3}, "shares_within_0.3_eV_of_the_conduction_band_bottom_percent": {"Fe 3d": 84, "O 2p": 12, "Ba 5d": 1, "Sr 4d": 1, "the rest": 3}, "shares_of_the_highest_filled_state_percent": {"O 2p": 76, "Fe 3d": 19, "Ba 5d": 1, "the rest": 3}, "shares_of_the_lowest_empty_state_percent": {"Fe 3d": 84, "O 2p": 10, "Ba 5d": 2, "Sr 4d": 1, "the rest": 3}}, "ground_state": {"method": "r²SCAN+U", "program": "our DFT code", "energy_above_hull_meV_per_atom": 13, "magnetic_order": "antiferromagnetic"}, "notes_on_the_results": {"notes": ["The highest energy at which Ba 5p holds most of the states is −10.35 eV, and the next band begins 4.25 eV above that.", "The remaining notes are on the crystal's structure and ground state.", "The crystal lies 13 meV per atom above another structure of this formula, a measured one (COD 2106662) in space group P-31m."]}, "run_times": {"this_property": ["Our DFT code, r²SCAN+U single point with density of states, 2 runs (56 atoms, 45 k-points, 231-point k-mesh for the density of states, spin-polarised): 8.0 to 9.1 min each on 16 vCPUs (AMD EPYC).", "Of these, the runs added for the analysis of the shells (methods run: r²SCAN+U) used 2.1 vCPU-hours.", "Of these, the runs added for the analysis of the band edges (methods run: r²SCAN+U) used 2.4 vCPU-hours.", "A calculation may also rest on runs that weren't added for it."]}}